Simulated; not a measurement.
{"formula": "Ti2NbB6", "space_group": "P6/mmm", "property": "relaxed structure and formation energy", "method": {"name": "r²SCAN", "program": "dft", "known_error": "On alloys and other crystals with few anions or none in our tests, it missed measured formation enthalpies by 0.05 eV per atom and volumes by 1.5% on average. Its competing phases and elements may have used one too. Put on one zero, their energies agreed within 0.13 meV per atom in nine of ten, but about one magnetic run in fifty ended in another state."}, "notes": ["A learned potential took the relaxation's first steps, and DFT finished it. No distortion of lower symmetry was looked for, except any that an order of spins or orbitals brings, so the crystal may be unstable against one.", "The hull is built from a list of measured and predicted phases of these elements, in the same method. Most of those were relaxed by a learned potential and then loosely by DFT, which in a few left the potential's cell as it was.", "In our tests the cohesive energies of 22 transition metals missed by 0.4 eV per atom on average, and a compound carries its elements' errors in proportion.", "The states at the Fermi level are averaged over about 0.1 eV.", "The formation energy is relative to ω-Ti (lower in r²SCAN than its usual form), bcc Nb and α-rhombohedral B.", "Our list of phases has no other structure of this formula, so none was compared."], "structure": {"cell": {"a": 5.289, "c": 3.254}, "sites": [["Ti", "2c", "1/3", "2/3", 0], ["Nb", "1a", 0, 0, 0], ["B", "6k", 0.3362, 0, 0.5]], "relaxed_in": "r²SCAN", "before_relaxation": {"source": "a calculated one from the Alexandria database", "space_group": "P6/mmm", "cell": {"a": 5.315, "c": 3.251}, "sites": [["Ti", "2c", "1/3", "2/3", 0], ["Nb", "1a", 0, 0, 0], ["B", "6k", 0.3365, 0, 0.5]]}}, "values": {"formation_energy_eV_per_atom": -1.011, "energy_above_hull_meV_per_atom": 0, "cohesive_energy_eV_per_atom": 6.89, "band_gap_eV": 0.0, "states_at_fermi_level_per_eV_per_atom": 0.22, "unenhanced_sommerfeld_coefficient_mJ_per_K2_per_mol_of_atoms": 0.52, "density_g_per_cm3": 5.34, "volume_Å3_per_atom": 8.76, "magnetic_order": "none", "dimensions_of_bonding": 3, "is_polar": false, "nearest_neighbours_Å": {"B–B": 1.73, "Ti–B": 2.39, "Nb–B": 2.41}, "neighbours": {"Ti": "12 B at 2.39 Å, 3 Nb at 3.05 Å and 5 Ti (3 at 3.05 and 2 at 3.25 Å)", "Nb": "12 B at 2.41 Å, 6 Ti at 3.05 Å and 2 Nb at 3.25 Å", "B": "3 B (1 at 1.73 and 2 at 1.78 Å), 4 Ti at 2.39 Å and 2 Nb at 2.41 Å"}, "lowest_mixture_of_other_formulas": [{"formula": "TiNbB4", "space_group": "P6/mmm", "share_of_atoms": 0.667, "formation_energy_eV_per_atom": -0.951, "structure_is_from": "the Materials Project"}, {"formula": "TiB2", "space_group": "P6/mmm", "share_of_atoms": 0.333, "formation_energy_eV_per_atom": -1.115, "structure_is_from": "the Materials Project"}], "energy_above_that_mixture_meV_per_atom": -5}, "notes_on_the_results": {"notes": ["The relaxed crystal is itself among the listed phases, one from Alexandria.", "No lower state came from starting with parallel spins."]}, "run_times": {"relaxation_and_ground_state": ["The learned potential PET-MAD, first guess at the structure, which DFT may not use (9 atoms): 11 s on 4 vCPUs (AMD EPYC).", "r²SCAN single point, 5 runs (9 atoms): from 6 s (539 k-points, light settings) to 13 s (1,500 k-points) on 4 vCPUs (Intel Xeon), summing to 47 s.", "r²SCAN relaxation (9 atoms, 588 k-points, 6 steps): 10 s on 4 vCPUs (AMD EPYC).", "r²SCAN single point with band energies (9 atoms, 768 k-points, bands at 232 k-points): 22 s on 4 vCPUs (Intel Xeon).", "Together these used 6.0 vCPU-minutes."]}}